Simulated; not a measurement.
{"formula": "Y5Ni2Si", "space_group": "I4/mcm", "property": "magnetic ground state among collinear orders", "method": {"name": "r²SCAN", "program": "dft", "known_error": "On metals of V to Ni other than oxides and halides in our tests, it told rightly whether a magnet has a net moment or is an antiferromagnet in 82 of 96, made strong magnets' net moments 14% too large on average, and gave moments to 13 of 22 that have no magnetic order. Its competing phases and elements may have used any of our builds. Put on one zero, their energies agreed within 0.13 meV per atom in nine of ten, but about one magnetic run in fifty ended in another state."}, "structure": {"cell": {"a": 7.54, "c": 12.993}, "sites": [["Y", "4c", 0, 0, 0], ["Y", "16l", 0.1625, 0.6625, 0.1417], ["Ni", "8h", 0.375, 0.875, 0], ["Si", "4a", 0, 0, 0.25]], "relaxed_in": "r²SCAN", "starting_structure": "a calculated one from the Alexandria database"}, "values": {"magnetic_order": "none", "kind_of_order_is_decided_in_this_method": true, "net_moment_μB_per_formula_unit": 0.0}, "ground_state": {"method": "r²SCAN", "program": "dft", "energy_above_hull_meV_per_atom": 40}, "notes_on_the_results": {"notes": ["No lower state came from starting with parallel or opposed spins. The relaxation ended with a net 0.47 μB in its cell of 16 atoms, which counts as only a trace, so the final run had no spin."]}}